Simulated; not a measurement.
{"formula": "CaCo(AsO4)(OH)", "space_group": "P2_12_12_1", "property": "band gap and magnetic moments under pressure", "method": {"name": "r²SCAN+U (U = 2.3 eV on Co), from cells of slightly less and more volume with the shape and atoms relaxed, at 0 K", "program": "dft", "known_error": "In our tests of r²SCAN on nine mostly stiff crystals without moments, the gap's dE/d ln V was on average 1.0 eV from the measured one and its dE/dP 7 meV per GPa, though a soft crystal's error per GPa can be many times that, and those tests say nothing of a magnet's slopes."}, "notes": ["The remaining notes are on the crystal's structure and ground state.", "In our tests on oxides, the gap in r²SCAN with a U missed measured ones by 0.5 eV on average, and was about as often too wide as too narrow.", "r²SCAN+U can choose the wrong magnetic order, or give one to a crystal that really has none."], "caution": "Some of these results are doubtful; see the notes after them.", "structure": {"cell": {"a": 5.929, "b": 7.502, "c": 8.976}, "sites": [["Ca", "4a", 0.0235, 0.1299, 0.3296], ["Co", "4a", 0.2445, 0.2586, 0.9938], ["H", "4a", 0.0179, 0.9879, 0.0235], ["As", "4a", 0.0175, 0.6209, 0.821], ["O", "4a", 0.0057, 0.1024, 0.0746], ["O", "4a", 0.0105, 0.9457, 0.5584], ["O", "4a", 0.0921, 0.7894, 0.9362], ["O", "4a", 0.2316, 0.149, 0.7697], ["O", "4a", 0.2423, 0.6019, 0.7049]], "relaxed_in": "r²SCAN+U (U = 2.3 eV on Co)", "starting_structure": "a measured one from the Crystallography Open Database"}, "values": {"gap_slope_with_pressure_meV_per_GPa": -5.9, "gap_slope_with_log_volume_eV": 0.58, "least_direct_gap_slope_with_log_volume_eV": 0.76, "log_moment_slope_with_log_volume": 0.0, "hydrostatic_bulk_modulus_GPa": 97.7}, "ground_state": {"method": "r²SCAN+U", "program": "dft", "energy_above_hull_meV_per_atom": 0, "band_gap_eV": 2.95, "magnetic_order": "antiferromagnetic"}, "notes_on_the_results": {"notes": ["With 2% less and more volume (steps of 0.02 in ln V), and the shape and atoms relaxed, in the same magnetic order, the pressure changes by +2.06 and −1.84 GPa, which is a bulk modulus of 97.7 GPa. Each 1% of volume changes a by 0.34%, b by 0.42% and c by 0.23%.", "The r²SCAN+U gap changes by −11 meV when squeezed and by +12 meV when stretched, so dE/d ln V is 0.58 eV and dE/dP is −5.9 meV per GPa.", "The least direct gap changes by −15 meV when squeezed and by +16 meV when stretched, so its dE/d ln V is 0.76 eV and its dE/dP is −7.8 meV per GPa.", "The integral of the spin density's size, which is 0.33 μB per atom, changes by −0.01% when squeezed and by +0.01% when stretched, so d ln m/d ln V is 0.00.", "A slope of under 1 eV in the volume is within the method's error, so even its sign is unsure."]}, "run_times": {"this_property": ["r²SCAN+U relaxation in a fixed cell, 6 runs (36 atoms, 120 k-points, spin-polarised): from 2.9 min to 4.2 min (both of those: 4 steps) on 16 vCPUs (AMD EPYC), summing to 21 min.", "r²SCAN+U single point with band energies, 3 runs (36 atoms, 120 k-points, spin-polarised): from 81 s to 91 s (both of those: bands at 33 k-points) on 16 vCPUs (AMD EPYC), summing to 4.2 min.", "Together these used 6.7 vCPU-hours."]}}